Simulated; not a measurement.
{"formula": "RbBaSiO3(OH)", "space_group": "P2_1", "property": "orbital make-up of the electronic states", "method": {"name": "r²SCAN, with Löwdin's projections of the states", "program": "our DFT code", "known_error": "In our tests on 61 crystals, our DFT code and VASP agreed within 0.05 eV on a centre and 1 point on a share nine times in ten, but another choice of orbitals often changes a share by 10 to 60% of itself, and typically moves a centre by 0.1 eV, or by 0.3 for an early metal's d and 0.7 for a metal's p."}, "notes": ["Our DFT code projects the states on free atoms' orbitals, made orthogonal by Löwdin's method, and our own script averages over energy, so counts and shares are approximate.", "A shell's centre is the mean energy of the middle 80% of its filled states, over all its element's atoms, and its marks are the means around their 10% and 90% points. Its count includes its share of the bonds, so a formally empty shell has one too.", "What a shell has below the lowest energy that is counted, as in the 2s bands of N, O and F, is left out, so its count can be short.", "Energies are from the valence-band top, and states are counted down to −12 eV, or −17 for Rb 4p and Ba 5p. A shell may have gaps between its marks, so its centre is a mean and needn't be a level. Weight in a distant band can pull a mark far out, and the centre too.", "The shares of the highest filled and the lowest empty state are means over any states that are degenerate with them. Those within 0.3 eV can differ, since a flatter band nearby can outweigh that state.", "The empty d shell of Ba is projected on for the shares, and not for the counts.", "The d shell of Ba is wide enough to take in part of the neighbours' states, so its weight in the filled states can be too high.", "These states are calculated without spin–orbit coupling, which would split Ba 5p and Rb 4p.", "The remaining notes are on the crystal's structure and ground state.", "The gap in r²SCAN is typically 20 to 30% too narrow, by our tests."], "caution": "Some of these results are doubtful; see the notes after them.", "structure": {"cell": {"a": 5.906, "b": 8.149, "c": 5.964, "beta": 117.98}, "sites": [["Rb", "2a", 0.1346, 0, 0.2888], ["Ba", "2a", 0.4839, 0.2553, 0.9937], ["H", "2a", 0.0153, 0.2835, 0.4504], ["Si", "2a", 0.1947, 0.5182, 0.3779], ["O", "2a", 0.0078, 0.1694, 0.6921], ["O", "2a", 0.0095, 0.3438, 0.3023], ["O", "2a", 0.3464, 0.5141, 0.2118], ["O", "2a", 0.3822, 0.5079, 0.6818]], "relaxed_in": "r²SCAN", "starting_structure": "a calculated one from the Materials Project"}, "values": {"filled_shells": {"Rb 4p": {"electrons_per_atom": 6.0, "centre_eV": -9.25, "lower_mark_eV": -9.4, "upper_mark_eV": -9.0}, "Ba 5p": {"electrons_per_atom": 5.9, "centre_eV": -10.58, "lower_mark_eV": -10.7, "upper_mark_eV": -9.4}, "H 1s": {"electrons_per_atom": 0.4, "centre_eV": -6.76, "lower_mark_eV": -7.8, "upper_mark_eV": -3.7}, "Si 3p": {"electrons_per_atom": 1.0, "centre_eV": -3.39, "lower_mark_eV": -6.9, "upper_mark_eV": -1.5}, "O 2p": {"electrons_per_atom": 5.3, "centre_eV": -2.01, "lower_mark_eV": -5.5, "upper_mark_eV": -0.3}}, "shares_within_0.3_eV_of_the_valence_band_top_percent": {"O 2p": 95, "Ba 5d": 2, "the rest": 3}, "shares_within_0.3_eV_of_the_conduction_band_bottom_percent": {"Ba 5d": 16, "O 2p": 3, "H 1s": 1, "the rest": 80}, "shares_of_the_highest_filled_state_percent": {"O 2p": 97, "the rest": 2}, "shares_of_the_lowest_empty_state_percent": {"Ba 5d": 13, "O 2p": 1, "H 1s": 1, "the rest": 84}}, "ground_state": {"method": "r²SCAN", "program": "our DFT code", "energy_above_hull_meV_per_atom": 26, "magnetic_order": "none"}, "notes_on_the_results": {"notes": ["The highest energy at which Rb 4p holds most of the states is −9.06 eV, and the next band begins 1.60 eV above that. The highest energy at which Ba 5p holds most of the states is −10.31 eV, and the next band begins 0.80 eV above that.", "The rest of the states lies in shells that aren't named, such as most elements' outer s, or in no orbital, as between the atoms. At the conduction-band bottom it is so large that the named shells are a poor description. Most metals' empty p shells aren't projected on, so their neighbours' counts and shares take in part of that weight."]}, "run_times": {"this_property": ["Our DFT code, r²SCAN single point with density of states, 2 runs (16 atoms, 75 k-points, 847-point k-mesh for the density of states): 70 to 88 s each on 16 vCPUs (Intel Xeon).", "Of these, the runs added for the analysis of the shells (methods run: r²SCAN) used 19 vCPU-minutes.", "Of these, the runs added for the analysis of the band edges (methods run: r²SCAN) used 23 vCPU-minutes.", "A calculation may also rest on runs that weren't added for it."]}}